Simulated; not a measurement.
{"formula": "SrSi7P10", "space_group": "P1", "property": "point defect", "of": {"defect": "Li on Sr's site"}, "method": {"name": "HSE06 supercell at one k-point, with the atoms held where r²SCAN left them after a search in PBEsol, and corrected for its size", "program": "VASP 6.6.1, with our DFT code for the band gap and the permittivities, and pydefect 0.10.1 for the correction", "known_error": "Only two deep acceptors' levels were checked, which were 0.06 and 0.13 eV deeper than measured."}, "notes": ["Charges from +1 to −1 were calculated, in a supercell of 54 atoms whose images lie 9.5 Å apart. There, at one mean-value k-point, away from Γ, VASP relaxed eight defect structures with PBEsol, and then, with r²SCAN, the best at each charge that the defect held. A relaxation stops, often at its first step in the second functional, once it is predicted to gain under 4 meV more in the first or 8 meV in the second, and that gain is counted. One that runs out of steps may have up to 50 meV left. The size correction (after Kumagai and Oba) uses a static permittivity of 14.8 to 19.0 by axis."], "caution": "Some of these results are doubtful; see the notes after them.", "structure": {"cell": {"a": 6.185, "b": 8.095, "c": 8.193, "alpha": 106.77, "beta": 99.14, "gamma": 105.19}, "sites": [["Sr", "1a", -0.0001, 0.0031, 0.0009], ["Si", "1a", 0.0431, 0.8233, 0.4481], ["Si", "1a", 0.2342, 0.5837, 0.0865], ["Si", "1a", 0.4197, 0.2963, 0.7406], ["Si", "1a", 0.4875, 0.6384, 0.5226], ["Si", "1a", 0.5702, 0.0096, 0.363], ["Si", "1a", 0.6662, 0.3803, 0.1713], ["Si", "1a", 0.9501, 0.4617, 0.6196], ["P", "1a", 0.1027, 0.3513, 0.8182], ["P", "1a", 0.2136, 0.7252, 0.6468], ["P", "1a", 0.28, 0.092, 0.4569], ["P", "1a", 0.3508, 0.4269, 0.2509], ["P", "1a", 0.443, 0.8462, 0.081], ["P", "1a", 0.5452, 0.1608, 0.9139], ["P", "1a", 0.6722, 0.5546, 0.7285], ["P", "1a", 0.7579, 0.9046, 0.5586], ["P", "1a", 0.8392, 0.2518, 0.3473], ["P", "1a", 0.9161, 0.6389, 0.1644]], "relaxed_in": "r²SCAN", "starting_structure": "a calculated one from the Open Quantum Materials Database"}, "values": {"host_band_gap_eV": 1.36, "stable_charges": [1, 0, -1], "transition_levels": [{"charges": "+1/0", "above_valence_band_eV": 0.29, "below_conduction_band_eV": 1.07}, {"charges": "0/-1", "above_valence_band_eV": 0.46, "below_conduction_band_eV": 0.9}]}, "ground_state": {"method": "r²SCAN", "program": "our DFT code", "energy_above_hull_meV_per_atom": 0, "magnetic_order": "none"}, "notes_on_the_results": {"notes": ["VASP then ran HSE06 on three of the defect's structures and on the perfect cell, with the atoms held. Those are the states that were stable in r²SCAN or might become so, and the hybrid hasn't tested any other charge. The valence-band top is the perfect cell's highest level, moved by r²SCAN's step from its k-point to the true top, and the gap of 1.4 eV is HSE06's by our DFT code.", "As the Fermi level rises through the gap, the defect's charge goes from +1 to 0, then −1. (+1/0) lies 0.29 eV above the valence-band top and 1.07 eV below the conduction-band bottom. (0/−1) lies 0.46 eV above the valence-band top and 0.90 eV below the conduction-band bottom.", "Counting from the valence-band top, the study from r²SCAN's energies, in the same gap, has (+1/0) at 0.23 eV; (0/−1) at 0.48 eV.", "At a charge of −1, it has 6 P at 2.59 to 3.64 Å, where Sr had 12 P at 3.36 to 3.77 Å (of which 6 P are now 3.79 to 4.70 Å away), and lies 1.2 Å off the site. At a charge of 0, with one unpaired electron and 57% of the atoms' spin on one P, it has 4 P at 2.50 to 3.68 Å, where Sr had 12 P at 3.36 to 3.77 Å (of which 8 P are now 3.69 to 4.96 Å away), and lies 1.5 Å off the site. At a charge of +1, it has 5 P at 2.50 to 3.59 Å, where Sr had 12 P at 3.36 to 3.77 Å (of which 7 P are now 3.74 to 4.90 Å away), and lies 1.5 Å off the site, and one P atom has moved 1.0 Å off its site.", "Places off the site weren't searched at a charge of −1, and so small an ion may lie lower at one. This Li has no valence electron left to give once the defect's charge is −1, so at +1 the further holes are on the host's atoms, some of which may have formed a new bond. Only the nearest neighbours are listed, so longer bonds may be left out.", "The charge 0 is stable by only 0.09 eV, which is within this method's error, so it may not be stable at all.", "The remaining notes are on the crystal's structure and ground state.", "At its size, the gap in r²SCAN is typically 20 to 40% too narrow, by our tests, and can be under half the real one."]}, "run_times": {"this_property": ["Our DFT code, r²SCAN single point (18 atoms, 36 k-points): 31 s on 4 vCPUs (AMD EPYC).", "Our DFT code, HSE06 single point with band energies (18 atoms, 45 k-points, bands at 5 k-points): 3.4 min on 32 vCPUs (AMD EPYC).", "Our DFT code, r²SCAN single point with band energies (18 atoms, 60 k-points, bands at 4 k-points): 13 s on 16 vCPUs (AMD EPYC).", "Our DFT code, r²SCAN DFPT Γ-point phonons, permittivity and Born charges with their ground state (18 atoms, 80 k-points, further k-points of its own for the field's response): 3.3 min on 16 vCPUs (AMD EPYC).", "pydefect, finite-size charge corrections, 9 runs: 2 to 3 s each on 4 vCPUs, summing to 21 s.", "Its runs, timed or not, include those on the perfect crystal, and the semilocal search for the defect's structures."]}}